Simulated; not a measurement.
{"material": "amorphous As₂₄Ga₁₄Sb₁₄Se₄₈", "family": "infrared chalcogenide glasses", "design": {"base": "Se", "second": "Ga", "second_percent": 14, "third": "As", "third_percent": 24, "fourth": "Sb", "fourth_percent": 14}, "nominal_atomic_percent": {"As": 24.0, "Ga": 14.0, "Sb": 14.0, "Se": 48.0}, "method": "One cell of this glass, which learned potentials quenched from the melt and DFT then relaxed. One cell's values scatter about the glass's. The melts were cooled under a load, which was chosen to bring six trial glasses near their measured densities. So fast a quench leaves more disorder than a real glass has, and the composition may really crystallise or unmix. The cells were relaxed in r²SCAN+rVV10 at one k-point, without spin, first by VASP and then more tightly by our DFT code, which moved this cell's atoms by up to 0.15 Å. The density, the neighbours, the spectrum and HSE06's levels are our DFT code's, of the cells as it left them. The moduli, the formation energy and any dielectric constant are VASP's, of the cells as VASP had left them. A cell counts as relaxed if no force is over 0.15 eV/Å. A learned potential proposes how the ions follow a strain or a field, and directions in which it slides are pinned. That can leave one cell's modulus a fifth too high. The moduli are Voigt's averages, an upper bound. Neighbours are counted within 0.4 Å of the sum of their covalent radii but not across four-membered rings, and their means are over the atoms. The mean bond length averages each kind of bond's median. The formation energy is from the elements' crystals and molecules, whose runs had their own cutoff and k-meshes, with no correction. The electrons' responses are plain r²SCAN's. The spectrum is our DFT code's, of independent electrons on a 2×2×2 mesh, with the empty bands raised by HSE06's shift. Tauc's line is fitted where α is 100,000 to 400,000 per cm. The index is at 1550 nm, from that spectrum alone. The index leaves out the defects' absorption, below the Tauc gap or under 0.25 eV in r²SCAN. From that cut up to the foot of the range of Tauc's fit, or to 0.2 eV above the cut if that is higher, ε₂ is capped by a curve of Tauc's form, (1 − cut/E)², which is scaled to meet the spectrum there, so that ε₂ falls to zero with no step. That shape is a choice. The cut, and the share of ε₂ that the cap keeps, are the whole glass's. A nearly gapless cell's index can be a fifth from the others'. In plain r²SCAN this cell's gap is 0.28 eV at Γ, but 0.08 eV on the spectrum's mesh, so a gap at Γ overstates its band gap.", "check_against_measurements": {"summary": "Against measurements on chalcogenide films and glasses, this method's mean error, and its root-mean-square error in a change, were: density 3% low and 4% (32 cases, and 1 with no value); Young's modulus 14% low and 20% (32 cases); index 7% high and 11% (18 cases); dielectric constant κ 4% high and 24% (8 cases, and 2 with no value); Tauc gap 22% low and 29% (27 cases). Over amorphous materials of all sorts, they were 1% high and 2% for 50 bond lengths, and 1% high and 13% for 53 coordination numbers. Between like materials the Tauc gap did no better than predicting no change. There were too few cases to judge dielectric constant κ. No formation energy or thermal conductivity was compared. The check didn't have the cap on the spectrum, or our DFT code's relaxation, spectra and levels, so the errors with those are untested.", "properties": {"density": {"bar": "met", "least_change_taken_as_resolved": "10%"}, "Young's modulus": {"bar": "missed, with an error in a change of 20%, against a bar of 13% and 44% for predicting no change", "least_change_taken_as_resolved": "22%"}, "refractive index": {"bar": "missed, with an error in a change of 11%, against a bar of 3.5% and 22% for predicting no change", "least_change_taken_as_resolved": "13%"}, "mean bond length": {"bar": "missed, with an error in a change of 2.7% among films, against a bar of 2% and 22% for predicting no change", "least_change_taken_as_resolved": "4%"}, "mean coordination number": {"bar": "missed, with an error in a change of 13% (15% among films), against a bar of 10% and 69% for predicting no change", "least_change_taken_as_resolved": "17%"}}, "failed": {"Tauc gap, between like materials": "an error in a change of 29%, against a bar of 9% and 24% for predicting no change"}}, "atoms_in_the_cell": {"As": 24, "Ga": 14, "Sb": 14, "Se": 48}, "density_g_per_cm3": 4.867, "youngs_modulus_gpa": null, "mean_coordination": 2.82, "mean_bond_length_angstrom": 2.502, "formation_energy_ev_per_atom": -0.229, "refractive_index": 3.086, "tauc_gap_ev": 1.154, "bulk_modulus_gpa": null, "shear_modulus_gpa": null, "hse06_gap_between_levels_at_gamma_ev": 0.495, "failures": ["It gave no response to a field. As VASP had left it, its gap in r²SCAN is under 0.25 eV, which is too narrow for a finite field."], "structure_from_the_learned_potential": {"cubic_cell_side_angstrom": 14.08, "positions_angstrom": {"As": [[8.744, 8.031, 1.626], [7.196, 3.466, 11.116], [10.029, 10.679, 7.839], [6.282, 0.653, 2.09], [11.144, 9.914, 4.531], [13.1, 5.906, 5.737], [13.51, 4.63, 3.627], [0.342, 9.1, 8.427], [12.736, 10.667, 9.305], [7.417, 6.671, 8.153], [2.496, 9.064, 11.979], [1.793, 5.473, 3.566], [3.724, 12.476, 6.462], [2.182, 10.263, 9.773], [0.953, 5.427, 0.064], [0.499, 11.895, 10.524], [3.984, 0.132, 1.456], [0.921, 9.029, 4.596], [1.34, 7.145, 1.807], [3.699, 7.643, 1.296], [6.508, 12.749, 3.566], [1.317, 6.842, 5.61], [6.854, 8.604, 9.532], [2.356, 4.069, 6.952]], "Ga": [[7.996, 13.844, 10.275], [12.067, 5.468, 11.601], [10.944, 2.038, 10.977], [11.309, 0.769, 7.683], [11.763, 13.28, 0.919], [10.043, 4.489, 13.717], [3.333, 9.603, 4.251], [8.746, 0.78, 13.755], [8.616, 2.3, 7.773], [6.309, 4.422, 5.897], [3.119, 9.987, 0.835], [0.961, 5.893, 10.428], [4.118, 1.654, 4.845], [9.46, 11.01, 3.138]], "Sb": [[1.097, 13.451, 13.992], [3.924, 4.798, 9.041], [13.688, 3.748, 7.291], [10.523, 7.44, 3.627], [6.443, 8.809, 13.445], [3.37, 5.644, 13.026], [8.351, 10.945, 12.695], [2.912, 0.434, 9.648], [8.392, 8.169, 6.158], [3.691, 1.891, 13.522], [11.996, 0.912, 4.174], [8.038, 4.142, 2.732], [9.36, 9.696, 10.303], [12.893, 10.058, 2.528]], "Se": [[2.889, 13.187, 11.97], [13.969, 6.849, 12.472], [8.798, 13.11, 4.08], [11.894, 9.279, 11.058], [2.183, 3.917, 11.126], [3.205, 11.401, 2.69], [1.157, 1.966, 13.973], [10.023, 6.411, 12.312], [4.635, 12.819, 8.665], [12.006, 3.299, 12.757], [9.874, 14.055, 11.78], [0.524, 10.495, 6.469], [12.357, 13.382, 6.142], [12.63, 1.232, 9.588], [8.486, 5.081, 5.1], [2.679, 7.045, 9.255], [2.716, 1.719, 6.843], [12.881, 13.301, 12.872], [4.42, 10.454, 12.804], [0.051, 2.525, 4.701], [6.411, 7.19, 11.428], [12.4, 7.565, 1.848], [1.057, 10.097, 13.608], [7.115, 6.249, 1.513], [10.749, 11.051, 0.996], [6.344, 2.775, 7.6], [9.309, 3.503, 9.871], [10.574, 2.771, 6.517], [4.961, 3.736, 4.095], [7.755, 10.556, 7.032], [10.391, 1.11, 1.29], [5.303, 6.406, 6.974], [4.271, 4.073, 0.764], [10.548, 8.296, 7.663], [4.493, 7.622, 3.53], [4.482, 10.252, 6.288], [2.582, 0.978, 3.171], [13.413, 13.341, 2.689], [8.938, 13.962, 8.049], [6.25, 1.328, 10.837], [6.895, 13.454, 0.148], [12.922, 5.669, 9.318], [0.91, 13.239, 8.569], [7.989, 3.13, 13.432], [10.489, 4.612, 1.978], [5.686, 13.908, 5.56], [6.854, 11.798, 10.721], [7.451, 9.707, 2.751]]}}, "structure_relaxed_by_dft": {"cubic_cell_side_angstrom": 14.13, "positions_angstrom": {"As": [[8.835, 7.979, 1.656], [7.244, 3.411, 11.145], [10.004, 10.779, 7.917], [6.366, 0.776, 2.078], [11.333, 10.125, 4.525], [13.079, 5.805, 5.851], [13.361, 4.511, 3.727], [0.296, 9.098, 8.548], [12.736, 10.709, 9.358], [7.484, 6.672, 8.136], [2.409, 9.075, 12.011], [1.575, 5.359, 3.578], [3.754, 12.544, 6.536], [2.137, 10.324, 9.842], [0.738, 5.288, 14.096], [0.481, 12.008, 10.549], [4.097, 0.147, 1.438], [0.764, 9.016, 4.63], [1.059, 6.943, 1.769], [3.441, 7.688, 1.455], [6.568, 12.905, 3.54], [1.234, 6.788, 5.6], [6.725, 8.628, 9.416], [2.439, 4.1, 6.834]], "Ga": [[8.075, 13.836, 10.444], [12.078, 5.489, 11.503], [11.009, 1.988, 11.046], [11.406, 0.666, 7.86], [11.88, 13.511, 0.974], [10.032, 4.576, 13.623], [3.168, 9.691, 4.354], [8.869, 0.868, 13.892], [8.674, 2.183, 7.845], [6.512, 4.333, 5.857], [2.97, 10.051, 0.907], [0.975, 5.916, 10.369], [4.2, 1.621, 4.827], [9.593, 11.135, 3.097]], "Sb": [[1.162, 13.543, 14.017], [3.978, 4.868, 8.927], [13.899, 3.66, 7.331], [10.877, 7.656, 3.619], [6.324, 8.706, 13.425], [3.201, 5.63, 13.054], [8.307, 10.733, 12.782], [2.914, 0.457, 9.666], [8.442, 8.181, 6.16], [3.776, 1.878, 13.501], [11.935, 0.851, 4.371], [8.247, 4.22, 2.741], [9.313, 9.603, 10.293], [13.04, 10.482, 2.526]], "Se": [[2.828, 13.156, 11.939], [13.985, 6.843, 12.427], [8.865, 13.18, 4.127], [11.867, 9.405, 11.139], [2.233, 3.972, 11.135], [3.19, 11.458, 2.757], [1.256, 2.004, 14.041], [10.012, 6.451, 12.151], [4.699, 12.916, 8.715], [12.018, 3.373, 12.768], [9.945, 14.09, 11.932], [0.47, 10.436, 6.557], [12.377, 13.325, 6.26], [12.743, 1.152, 9.741], [8.735, 4.986, 5.173], [2.698, 7.102, 9.207], [2.768, 1.726, 6.808], [12.975, 13.452, 12.976], [4.339, 10.425, 12.913], [0.009, 2.445, 4.754], [6.317, 7.206, 11.333], [12.573, 7.912, 1.65], [0.962, 10.145, 13.67], [7.045, 6.436, 2.121], [10.875, 11.257, 0.977], [6.428, 2.739, 7.61], [9.356, 3.419, 9.92], [10.684, 2.663, 6.676], [5.173, 3.64, 4.038], [7.748, 10.561, 7.028], [10.54, 1.304, 1.339], [5.416, 6.338, 6.886], [4.383, 4.107, 0.585], [10.617, 8.412, 7.647], [4.18, 7.589, 3.658], [4.427, 10.294, 6.332], [2.668, 1.024, 3.123], [13.452, 13.447, 2.819], [9.021, 13.914, 8.214], [6.299, 1.269, 10.86], [7.06, 13.539, 0.213], [12.988, 5.671, 9.258], [0.957, 13.282, 8.539], [7.993, 3.184, 13.5], [10.538, 4.971, 1.784], [5.734, 13.929, 5.602], [6.925, 11.752, 10.819], [7.623, 9.829, 2.591]]}}, "structure_as_vasp_had_left_it": {"cubic_cell_side_angstrom": 14.129, "positions_angstrom": {"As": [[8.778, 7.991, 1.642], [7.239, 3.444, 11.15], [10.025, 10.791, 7.939], [6.341, 0.76, 2.065], [11.327, 10.058, 4.535], [13.112, 5.853, 5.807], [13.425, 4.554, 3.686], [0.324, 9.083, 8.521], [12.752, 10.681, 9.352], [7.469, 6.671, 8.166], [2.461, 9.071, 12.01], [1.658, 5.377, 3.575], [3.749, 12.549, 6.532], [2.164, 10.316, 9.829], [0.778, 5.296, 14.12], [0.498, 11.989, 10.552], [4.064, 0.123, 1.447], [0.794, 9.026, 4.605], [1.15, 6.971, 1.77], [3.537, 7.69, 1.447], [6.563, 12.892, 3.542], [1.284, 6.809, 5.593], [6.73, 8.642, 9.442], [2.43, 4.101, 6.857]], "Ga": [[8.061, 13.866, 10.4], [12.085, 5.495, 11.538], [11.003, 2.016, 11.03], [11.398, 0.715, 7.822], [11.837, 13.448, 0.964], [10.046, 4.559, 13.666], [3.209, 9.694, 4.347], [8.84, 0.853, 13.862], [8.667, 2.236, 7.828], [6.461, 4.362, 5.862], [3.02, 10.047, 0.903], [0.967, 5.909, 10.384], [4.178, 1.622, 4.832], [9.572, 11.089, 3.136]], "Sb": [[1.122, 13.512, 14.026], [3.977, 4.851, 8.957], [13.863, 3.691, 7.314], [10.823, 7.592, 3.604], [6.39, 8.776, 13.445], [3.229, 5.612, 13.047], [8.351, 10.812, 12.736], [2.891, 0.473, 9.659], [8.439, 8.189, 6.192], [3.735, 1.848, 13.491], [11.949, 0.869, 4.323], [8.219, 4.183, 2.753], [9.349, 9.574, 10.287], [13.015, 10.397, 2.508]], "Se": [[2.796, 13.155, 11.938], [14.001, 6.843, 12.451], [8.858, 13.16, 4.137], [11.898, 9.384, 11.144], [2.22, 3.953, 11.143], [3.212, 11.467, 2.753], [1.215, 1.982, 14.048], [10.028, 6.46, 12.221], [4.688, 12.935, 8.714], [12.025, 3.363, 12.78], [9.935, 14.104, 11.893], [0.484, 10.443, 6.537], [12.38, 13.359, 6.237], [12.737, 1.19, 9.714], [8.675, 5.027, 5.165], [2.702, 7.093, 9.234], [2.733, 1.722, 6.813], [12.938, 13.392, 12.959], [4.368, 10.461, 12.911], [0.021, 2.476, 4.735], [6.331, 7.236, 11.375], [12.537, 7.851, 1.654], [0.995, 10.113, 13.677], [7.03, 6.366, 1.992], [10.824, 11.195, 0.992], [6.405, 2.751, 7.603], [9.35, 3.464, 9.916], [10.669, 2.714, 6.637], [5.133, 3.648, 4.039], [7.752, 10.57, 7.062], [10.506, 1.252, 1.328], [5.392, 6.364, 6.92], [4.359, 4.065, 0.601], [10.623, 8.411, 7.678], [4.247, 7.595, 3.668], [4.444, 10.303, 6.342], [2.641, 1.017, 3.128], [13.433, 13.414, 2.794], [9.013, 13.957, 8.173], [6.288, 1.307, 10.848], [7.017, 13.529, 0.184], [12.971, 5.683, 9.274], [0.941, 13.272, 8.538], [7.989, 3.184, 13.504], [10.549, 4.888, 1.846], [5.729, 13.935, 5.601], [6.916, 11.782, 10.789], [7.579, 9.787, 2.68]]}}, "notes_on_the_results": {"why_null": "Values of youngs_modulus_gpa, bulk_modulus_gpa and shear_modulus_gpa that aren't known to be sound are left out."}, "run_times": ["melt and quench on a learned NEP in LAMMPS, and an anneal on PET-MAD-S 1.6, 6 runs (100 atoms): 1,082 to 1,178 s each on 4 vCPUs (AMD EPYC).", "r²SCAN+rVV10 relaxation in our DFT code, 6 runs (100 atoms): 67 to 97 s each on 8 vCPUs (AMD EPYC).", "r²SCAN optical spectrum and HSE06 levels in our DFT code, 6 runs (100 atoms): 116 to 189 s each on 16 vCPUs (AMD EPYC, Intel Xeon)."]}